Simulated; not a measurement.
{"formula": "CoZn6", "space_group": "Cmmm", "property": "Bader charges", "method": {"name": "r²SCAN, with Bader's analysis of the density", "program": "our DFT code", "known_error": "In our tests on over 100 crystals, our DFT code's and VASP's mean charges of an element differed by 0.01 e in the median, and by about 0.3 e at most, in perchlorates, where our DFT code's match a calculation with all the electrons."}, "notes": ["Sites are numbered by element in the order of the structure's list, and are given only where an element's atoms differ by 0.05 e or more.", "A Bader charge is not an oxidation state: in a salt it's usually smaller, and in an alloy it also counts how the atoms share the space.", "Our own script averages the atoms' charges, and gives any maximum of the density on a bond between two like atoms of a non-metal or metalloid to those atoms.", "Electrons between the atoms, as in an electride, count as an atom's unless the density has a maximum there.", "The remaining notes are on the crystal's structure and ground state.", "r²SCAN puts the magnetic metals Cr, Fe and Co too low in energy beside many of their compounds, so one that has been made can seem unstable, most of all where that element is among its competing phases.", "r²SCAN can give a metal moments that are too large, or that the real one lacks, and can choose the wrong order."], "caution": "The crystal's structure or ground state is in some doubt; see the notes after the results.", "values": {"mean_charges_e": {"Co": -0.29, "Zn": 0.05}, "charges_of_unlike_sites_e": {"Zn1": 0.09, "Zn2": 0.06, "Zn3": 0.0}, "mean_basin_volumes_Å3": {"Co": 13.4, "Zn": 14.2}}, "structure": {"cell": {"a": 6.53, "b": 7.693, "c": 3.938}, "sites": [["Co", "2a", 0, 0, 0], ["Zn", "4e", 0.25, 0.25, 0], ["Zn", "4h", 0.3049, 0, 0.5], ["Zn", "4j", 0, 0.2039, 0.5]], "relaxed_in": "r²SCAN", "starting_structure": "a calculated one from the Alexandria database"}, "ground_state": {"method": "r²SCAN", "program": "our DFT code", "energy_above_hull_meV_per_atom": 53, "magnetic_order": "antiferromagnetic"}, "notes_on_the_results": {"notes": ["The remaining notes are on the crystal's structure and ground state.", "The crystal's relaxation moved far from the starting structure.", "The crystal's relaxation began in space group Cmcm with 14 atoms in the primitive cell, and ended within 0.03 Å of the higher symmetry of space group Cmmm."]}, "run_times": {"this_property": ["Our DFT code, r²SCAN single point with Bader charges (28 atoms, 240 k-points, spin-polarised): 4.7 min on 16 vCPUs (AMD EPYC)."]}}